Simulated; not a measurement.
{"material": "amorphous Si₈₉Al₁₁ oxynitride with 10% N", "family": "silicate glasses and oxynitrides", "design": {"base": "Si", "second": "Al", "second_percent": 11, "third": null, "third_percent": 0, "fourth": null, "fourth_percent": 0, "nitrogen": 10}, "nominal_atomic_percent": {"Al": 3.86, "N": 6.49, "O": 58.45, "Si": 31.2}, "method": "One cell of this glass, which learned potentials quenched from the melt and DFT then relaxed. One cell's values scatter about the glass's. Springs kept the hot anions from pairing. So fast a quench leaves more disorder than a real glass has, and the composition may really crystallise or unmix. VASP then calculated the cells in r²SCAN+rVV10 at one k-point, without spin. A cell counts as relaxed if no force is over 0.15 eV/Å. A learned potential proposes how the ions follow a strain or a field, and directions in which it slides are pinned. That can leave one cell's modulus a fifth too high. The moduli are Voigt's averages, an upper bound. Neighbours are counted within 1.32 times the cation's usual distance to its three nearest anions, and their means are over the cations. The mean bond length averages each kind of bond's median. The formation energy is from the elements' crystals and molecules, whose runs had their own cutoff and k-meshes, with no correction. The electrons' responses are plain r²SCAN's. The spectrum is of independent electrons on a finer mesh, with the empty bands raised by HSE06's shift. Tauc's line is fitted where α is 30,000 to 200,000 per cm, and no gap is given where it ends well below the cells' lowest transitions. The index is at 633 nm, from ε∞ in a finite field, with that spectrum's dispersion.", "check_against_measurements": {"summary": "Against measurements on dense films and bulk glasses of oxides and oxynitrides, this method's mean error, and its root-mean-square error in a change, were: density 1% low and 5% (45 cases); Young's modulus 18% low and 21% (29 cases); index 1% high and 3% (34 cases); dielectric constant κ 3% low and 37% (76 cases); Tauc gap 13% low and 23% (31 cases, and 1 with no value). Over amorphous materials of all sorts, they were 1% high and 2% for 50 bond lengths, and 1% high and 13% for 53 coordination numbers. No formation energy or thermal conductivity was compared.", "properties": {"density": {"bar": "met", "least_change_taken_as_resolved": "12%"}, "Young's modulus": {"bar": "missed, with an error in a change of 21% (23% among films), against a bar of 11% and 64% for predicting no change", "least_change_taken_as_resolved": "26%"}, "refractive index": {"bar": "missed, with an error in a change of 4.1% among films, against a bar of 3.5% and 19% for predicting no change", "least_change_taken_as_resolved": "7%"}, "dielectric constant κ": {"bar": "missed, with an error in a change of 37% (45% among films), against a bar of 15% and 90% for predicting no change", "least_change_taken_as_resolved": "57%"}, "Tauc gap": {"bar": "missed, with an error in a change of 23%, against a bar of 9% and 39% for predicting no change", "least_change_taken_as_resolved": "26%"}, "mean bond length": {"bar": "missed, with an error in a change of 2.7% among films, against a bar of 2% and 22% for predicting no change", "least_change_taken_as_resolved": "4%"}, "mean coordination number": {"bar": "missed, with an error in a change of 13% (15% among films), against a bar of 10% and 69% for predicting no change", "least_change_taken_as_resolved": "17%"}}}, "atoms_in_the_cell": {"Al": 4, "N": 6, "O": 57, "Si": 30}, "density_g_per_cm3": 2.452, "youngs_modulus_gpa": 82.343, "mean_coordination": 3.971, "mean_bond_length_angstrom": 1.648, "formation_energy_ev_per_atom": -2.749, "static_dielectric_constant": 4.801, "refractive_index": 1.551, "tauc_gap_ev": 6.578, "bulk_modulus_gpa": 53.371, "shear_modulus_gpa": 33.126, "electronic_dielectric_constant": 2.374, "hse06_gap_between_levels_at_gamma_ev": 5.474, "failures": [], "structure_from_the_learned_potential": {"cubic_cell_side_angstrom": 10.968, "positions_angstrom": {"Al": [[5.321, 9.293, 10.231], [2.812, 2.597, 9.739], [8.704, 2.463, 4.986], [4.102, 8.48, 4.649]], "N": [[10.176, 2.423, 3.874], [4.93, 7.517, 9.998], [3.637, 4.327, 5.929], [1.971, 2.718, 5.027], [7.935, 7.661, 0.107], [3.012, 7.02, 5.234]], "O": [[6.063, 2.377, 1.939], [0.303, 8.207, 8.099], [5.579, 9.052, 8.252], [8.06, 1.157, 0.363], [2.377, 7.481, 2.544], [9.819, 4.866, 2.881], [2.107, 5.622, 7.545], [9.542, 1.587, 9.179], [1.399, 1.415, 2.593], [9.22, 6.979, 8.942], [8.788, 5.466, 0.351], [7.37, 9.76, 6.248], [4.799, 4.78, 10.008], [10.648, 0.632, 0.502], [7.411, 6.585, 2.618], [8.999, 10.084, 10.125], [6.575, 9.899, 0.226], [7.17, 5.45, 9.179], [4.832, 9.518, 5.848], [6.015, 3.212, 8.122], [5.163, 6.125, 1.336], [0.347, 1.279, 7.287], [5.893, 4.762, 3.426], [2.075, 1.222, 10.958], [10.778, 3.646, 8.112], [9.109, 7.807, 6.476], [2.172, 3.729, 10.878], [0.726, 5.655, 1.259], [2.996, 8.32, 8.22], [3.965, 10.312, 10.385], [1.48, 10.014, 9.567], [9.815, 7.283, 2.217], [4.042, 1.821, 6.751], [9.022, 9.081, 4.218], [8.982, 2.329, 6.652], [0.664, 0.351, 4.829], [4.39, 2.763, 3.779], [0.659, 5.488, 9.636], [4.602, 6.521, 7.348], [2.107, 9.806, 1.188], [3.043, 9.586, 3.74], [10.649, 5.857, 7.1], [2.821, 4.955, 3.36], [8.853, 9.576, 1.711], [5.98, 0.506, 7.617], [0.67, 6.318, 3.942], [5.203, 7.455, 3.68], [4.315, 1.825, 9.398], [8.396, 3.156, 1.873], [0.392, 9.221, 2.946], [2.847, 6.236, 10.959], [2.272, 3.077, 8.11], [7.113, 2.637, 4.391], [10.963, 3.024, 1.264], [1.605, 10.038, 6.895], [6.904, 3.32, 10.603], [9.9, 10.272, 6.416]], "Si": [[6.193, 4.161, 9.436], [8.062, 9.339, 0.273], [2.025, 9.087, 2.633], [4.492, 7.737, 8.392], [10.892, 5.994, 2.576], [1.602, 5.229, 10.923], [1.614, 9.113, 8.219], [2.309, 6.456, 3.823], [0.82, 1.624, 1.093], [0.397, 10.938, 6.355], [8.239, 6.344, 9.99], [2.456, 10.505, 10.759], [0.687, 5.019, 8.077], [3.322, 5.901, 6.484], [5.925, 3.13, 3.395], [9.867, 3.304, 2.443], [4.452, 6.162, 10.856], [3.243, 3.74, 4.365], [9.346, 0.666, 10.478], [5.907, 10.011, 6.899], [5.81, 6.268, 2.819], [9.8, 8.93, 2.831], [5.105, 1.833, 7.989], [10.108, 2.236, 7.798], [0.835, 1.783, 4.114], [8.82, 9.238, 5.825], [7.31, 2.469, 0.916], [2.854, 2.917, 6.601], [10.078, 7.245, 7.624], [8.397, 6.671, 1.396]]}}, "structure_relaxed_by_dft": {"cubic_cell_side_angstrom": 10.965, "positions_angstrom": {"Al": [[5.316, 9.295, 10.222], [2.802, 2.599, 9.747], [8.698, 2.468, 4.983], [4.103, 8.482, 4.644]], "N": [[10.163, 2.406, 3.861], [4.935, 7.515, 9.999], [3.623, 4.336, 5.927], [1.957, 2.729, 5.027], [7.961, 7.651, 0.1], [3.007, 7.03, 5.239]], "O": [[6.049, 2.365, 1.943], [0.313, 8.187, 8.103], [5.582, 9.057, 8.262], [8.056, 1.158, 0.36], [2.377, 7.491, 2.545], [9.806, 4.864, 2.888], [2.143, 5.633, 7.583], [9.548, 1.583, 9.173], [1.407, 1.438, 2.582], [9.226, 6.929, 8.91], [8.792, 5.445, 0.351], [7.381, 9.746, 6.27], [4.781, 4.782, 9.997], [10.645, 0.636, 0.5], [7.416, 6.584, 2.617], [8.999, 10.08, 10.112], [6.577, 9.89, 0.219], [7.165, 5.441, 9.183], [4.841, 9.505, 5.849], [5.998, 3.213, 8.118], [5.174, 6.108, 1.331], [0.36, 1.285, 7.274], [5.888, 4.755, 3.425], [2.059, 1.225, 10.932], [10.777, 3.647, 8.133], [9.135, 7.795, 6.461], [2.161, 3.72, 10.897], [0.723, 5.657, 1.276], [3.005, 8.32, 8.217], [3.958, 10.31, 10.376], [1.474, 10.007, 9.56], [9.811, 7.282, 2.223], [4.021, 1.821, 6.753], [9.02, 9.087, 4.216], [8.99, 2.335, 6.646], [0.672, 0.349, 4.814], [4.376, 2.763, 3.785], [0.665, 5.488, 9.646], [4.623, 6.53, 7.337], [2.099, 9.822, 1.191], [3.045, 9.595, 3.743], [10.694, 5.84, 7.078], [2.813, 4.963, 3.358], [8.853, 9.577, 1.703], [5.97, 0.511, 7.609], [0.664, 6.328, 3.954], [5.195, 7.452, 3.669], [4.298, 1.823, 9.394], [8.375, 3.168, 1.873], [0.39, 9.222, 2.945], [2.848, 6.233, 0.01], [2.263, 3.1, 8.117], [7.104, 2.628, 4.394], [10.941, 3.034, 1.252], [1.608, 10.027, 6.887], [6.877, 3.31, 10.602], [9.906, 10.273, 6.412]], "Si": [[6.181, 4.161, 9.435], [8.066, 9.33, 0.265], [2.022, 9.098, 2.635], [4.499, 7.733, 8.394], [10.88, 5.992, 2.591], [1.597, 5.23, 10.939], [1.617, 9.104, 8.214], [2.304, 6.466, 3.827], [0.816, 1.641, 1.083], [0.408, 10.938, 6.343], [8.249, 6.329, 9.984], [2.448, 10.509, 10.752], [0.717, 5.007, 8.087], [3.33, 5.912, 6.489], [5.914, 3.123, 3.399], [9.849, 3.303, 2.438], [4.452, 6.162, 10.856], [3.231, 3.748, 4.365], [9.343, 0.665, 10.473], [5.911, 10.005, 6.903], [5.815, 6.261, 2.817], [9.795, 8.933, 2.826], [5.09, 1.833, 7.986], [10.115, 2.238, 7.797], [0.831, 1.787, 4.106], [8.83, 9.232, 5.827], [7.295, 2.463, 0.918], [2.838, 2.927, 6.598], [10.098, 7.217, 7.607], [8.405, 6.658, 1.393]]}}, "run_times": ["melt and quench on the learned potential PET-MAD-S 1.6 (with VASP's single points, to correct its pressure), 6 runs (97 to 100 atoms): 5,489 to 6,370 s each on 4 vCPUs (AMD EPYC).", "r²SCAN+rVV10 relaxation in VASP, 6 runs (97 to 100 atoms): 258 to 572 s each on 16 vCPUs (AMD EPYC).", "r²SCAN response to a field in VASP, 4 runs (97 to 100 atoms): 805 to 2,055 s each on 16 vCPUs (AMD EPYC, Intel Xeon).", "r²SCAN response to a field in VASP (again, by damped steps, as the Born charges had missed their sum rule), 3 runs (97 to 100 atoms): 1,116 to 1,960 s each on 16 vCPUs (AMD EPYC, Intel Xeon).", "r²SCAN+rVV10 force constants in VASP, 4 runs (97 to 100 atoms): 421 to 723 s each on 16 vCPUs (AMD EPYC).", "r²SCAN+rVV10 elastic constants in VASP, 6 runs (97 to 100 atoms): 551 to 983 s each on 16 vCPUs (AMD EPYC).", "HSE06 levels in VASP, 4 runs (97 to 100 atoms): 91 to 182 s each on 16 vCPUs (AMD EPYC).", "r²SCAN optical spectrum in VASP, 4 runs (97 to 100 atoms): 405 to 739 s each on 16 vCPUs (AMD EPYC, Intel Xeon)."]}